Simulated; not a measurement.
{"title": "The residual resistivity of LaSi2 (ThSi2 type) with vacancies on sites of Si, 6.2 for each 100 of all its sites, which is 9% of its Si sites", "composition, at.%": {"La": 35.6, "Si": 64.4}, "the perfect crystal": "LaSi2 (ThSi2 type), I4_1/amd (141)", "series": ["The residual resistivity of LaSi2 (ThSi2 type) with vacancies on sites of Si", "The residual resistivity of LaSi2 (ThSi2 type) with defects, about 6 for each 100 of all the crystal's sites", "The residual resistivity of silicides with vacancies on sites of Si, about 6 for each 100 of all the crystal's sites"], "method": "The Kubo–Greenwood formula, summed by our own script on the levels and velocities of plane-wave PAW DFT in VASP 6.6.1, in r²SCAN, PBEsol and LDA, all on structures that PBEsol relaxed at 400 eV on 2×2×2 k-points. Each method has one self-consistent run on each cell, on 8 other inequivalent k-points, at 400 eV, with a Gaussian smearing of 0.1 eV and the PBE PAW datasets Si and La. The runs have no spin, and no moments were tried. A periodic cell conducts perfectly by itself, so each one's conductivity, as a mean over directions, was summed with an added scattering rate η of 0.1 to 0.5 eV (a Lorentzian's half width), and fitted to 1/(ρ + aη) + cη. The result is the cells' mean ρ, and the extrapolation is our own. The atoms are at rest, so it leaves out phonons, as well as grain boundaries, surfaces, spin–orbit coupling and localisation beyond the cell.", "structures found by": "Three supercells of different shapes each had 64 La and 128 Si sites. In each, 12 random Si atoms were taken out. Each cell was shaken and relaxed on the learned potential PET-MAD, and PBEsol then relaxed its atoms and its cell. The disorder is frozen in, and wasn't annealed. We didn't calculate whether the crystal would hold so much, or would hold it in this form, so a real film may instead have other defects, clusters or a second phase.", "our tests": "We compared about 680 of our results with about 3 defects for each 100 sites, in PBEsol, with the dilute limit by another method and program, which they needn't match exactly. In hosts with ample carriers, about 530 defects with no spin gave a median of 0.99 times that limit, with four fifths between 0.78 and 1.22 times, and all between 0.3 and 2.5. Another 70 weak scatterers, whose limit is under 5 µΩ·cm, gave 0.8 to 2.3 times, and 34 that were run with spin 0.2 to 1.9. In semimetals and other hosts with few carriers, 46 gave 0.1 to 3.3 times. That leaves out the cases that we call unresolved and ten whose guests lay in another place, and no larger amount was compared. The functionals share these errors, so their spread is no bound on them.", "lab check": "This method narrowly passed its lab check on crystals. r²SCAN (or PBEsol, for three with moments) was off by a factor of 1.32 on average, where our limit for passing is 1.35, against the measured residual resistivities of 21 crystals with 2 to 26% of vacancies or solutes. It gave 0.6 to 1.3 times the measured value, but 3.5 times for one nitride whose perfect crystal is unstable. It put in the right order all ten pairs that differ only in amount, and whose measured values differ by over 20%. None had interstitials or exchanged atoms, and none was of NiAl, TiN, Ru, Mo, Rh or Ir.", "doubts": ["Some of these results are doubtful; see the notes after them."], "what failed in a cell": ["In r²SCAN: It passed its time limit."], "results": {"r²SCAN": {"the residual resistivity, in µΩ·cm": 89.4, "the same from each cell alone, µΩ·cm": [89.4], "the same from η of 0.2 to 0.6 eV, µΩ·cm": 94.0, "the same for the perfect crystal, which should give zero, µΩ·cm": 3.1, "states at the Fermi level, per eV and atom": 0.42, "the perfect crystal's states there": 0.51}, "PBEsol": {"the residual resistivity, in µΩ·cm": 88.4, "the same from each cell alone, µΩ·cm": [88.4], "the same from η of 0.2 to 0.6 eV, µΩ·cm": 93.0, "the same for the perfect crystal, which should give zero, µΩ·cm": 3.4, "states at the Fermi level, per eV and atom": 0.46, "the perfect crystal's states there": 0.55}, "LDA": {"the residual resistivity, in µΩ·cm": 87.9, "the same from each cell alone, µΩ·cm": [87.9], "the same from η of 0.2 to 0.6 eV, µΩ·cm": 92.7, "the same for the perfect crystal, which should give zero, µΩ·cm": 3.5, "states at the Fermi level, per eV and atom": 0.46, "the perfect crystal's states there": 0.56}}, "the methods' range, as % of their mean": 2, "the resistivity over the number of defects for each 100 of all the sites, µΩ·cm": {"r²SCAN": 14, "PBEsol": 14, "LDA": 14}, "each element's rough share of the states at the Fermi level within the atoms' spheres, in r²SCAN, %": {"La": 58, "Si": 42}, "the relaxed cells, in PBEsol": {"density, g/cm³": 5.1, "the perfect crystal's density, g/cm³": 5.14, "swelling over the perfect crystal with as many sites, % by volume (unsure by 0.5 points or more)": -1.9, "the largest principal strain of any cell against the perfect crystal, at equal volumes, % (unsure by up to 2 points)": 1.9, "rms move of the atoms from their sites, Å": 0.07, "shortest and typical distance from an atom of the first element to the nearest of the second, Å": {"La–La": [4.02, 4.05], "La–Si": [3.05, 3.1], "Si–Si": [2.32, 2.36]}}, "the first cell": {"vectors, Å": [[10.466, -6.316, 6.995], [-8.401, -0.001, 14.033], [-6.273, -14.732, -6.998]], "atoms, Å": [["Si", -4.21, -14.74, 4.68], ["Si", -4.18, -16.95, 1.24], ["Si", -4.17, -14.77, 2.3], ["Si", -4.18, -16.88, 12.84], ["Si", -2.06, -16.83, 11.68], ["Si", -2.09, -18.97, 8.21], ["Si", -2.1, -16.84, 9.33], ["Si", -4.16, -12.68, -1.14], ["Si", 0.02, -14.74, 4.73], ["Si", 0.02, -16.9, 1.22], ["Si", 0.07, -14.77, 2.36], ["Si", -10.47, -10.55, 5.92], ["Si", -2.08, -12.66, -2.32], ["Si", -10.47, -14.73, 8.22], ["Si", -10.49, -12.65, 9.32], ["Si", -2.1, -14.74, 5.87], ["Si", -8.4, -10.51, 4.69], ["Si", -8.35, -12.66, 1.19], ["Si", -8.29, -10.52, 2.33], ["Si", 0.0, -12.63, -1.15], ["Si", -6.33, -12.63, 11.71], ["Si", -6.32, -14.74, 8.21], ["Si", -6.33, -12.63, 9.35], ["Si", 2.18, -14.73, 5.83], ["Si", -4.21, -10.52, 4.61], ["Si", -4.17, -12.6, 1.23], ["Si", -4.24, -12.58, 12.88], ["Si", 4.22, -14.74, 4.57], ["Si", 4.27, -16.8, 1.17], ["Si", -6.27, -10.51, 5.82], ["Si", -2.13, -12.54, 11.69], ["Si", -2.1, -14.7, 8.21], ["Si", -2.1, -12.57, 9.33], ["Si", -4.23, -8.4, -1.16], ["Si", -0.04, -10.5, 4.68], ["Si", 0.0, -12.65, 1.2], ["Si", -0.08, -10.52, 2.32], ["Si", -0.02, -12.54, 12.86], ["Si", 2.12, -12.62, 11.71], ["Si", 2.1, -14.69, 8.19], ["Si", 2.16, -12.57, 9.34], ["Si", -0.04, -8.41, -1.2], ["Si", -2.14, -8.38, -2.34], ["Si", -10.58, -8.44, 9.33], ["Si", -2.16, -10.52, 5.83], ["Si", -6.29, -8.42, 11.71], ["Si", -6.41, -10.53, 8.18], ["Si", -6.36, -8.41, 9.35], ["Si", 2.09, -10.43, 5.8], ["Si", -4.2, -6.32, 4.61], ["Si", -4.18, -8.4, 1.17], ["Si", -4.28, -8.41, 12.89], ["Si", 4.17, -10.52, 4.64], ["Si", -4.22, -12.66, 15.25], ["Si", 4.15, -10.43, 2.26], ["Si", -6.24, -6.32, 5.86], ["Si", -2.09, -10.45, 8.19], ["Si", -2.07, -8.42, 9.46], ["Si", 6.25, -10.38, 5.83], ["Si", 0.03, -6.32, 4.71], ["Si", 0.0, -8.39, 1.16], ["Si", -0.12, -6.29, 2.34], ["Si", -0.06, -10.51, 18.71], ["Si", -0.08, -12.59, 15.23], ["Si", -0.08, -10.46, 16.36], ["Si", -2.13, -6.31, 5.82], ["Si", 2.02, -8.46, 11.71], ["Si", 2.14, -10.47, 8.16], ["Si", 2.15, -8.36, 9.33], ["Si", -8.4, -4.19, 12.85], ["Si", -4.2, -2.1, 4.69], ["Si", 6.26, -10.51, 8.21], ["Si", 6.27, -8.37, 9.31], ["Si", -4.21, -4.19, 12.89], ["Si", -6.3, -4.2, 11.71], ["Si", -6.32, -6.3, 8.2], ["Si", -6.28, -4.22, 9.36], ["Si", 4.15, -6.27, 4.62], ["Si", 4.17, -6.35, 2.27], ["Si", 4.15, -8.43, 12.83], ["Si", -2.1, -4.28, 11.72], ["Si", -2.07, -6.38, 8.19], ["Si", -2.03, -4.27, 9.35], ["Si", 0.03, -2.14, 4.71], ["Si", -0.01, -4.17, 1.17], ["Si", 0.07, -2.08, 2.34], ["Si", 0.02, -4.3, 12.87], ["Si", -0.1, -6.3, 18.73], ["Si", -0.11, -8.43, 15.09], ["Si", -0.03, -6.38, 16.36], ["Si", -2.07, -2.13, 5.85], ["Si", 2.07, -4.23, 11.63], ["Si", 2.08, -6.33, 8.2], ["Si", 2.1, -6.31, 19.78], ["Si", -12.46, -14.74, 4.71], ["Si", -6.28, -2.12, 8.2], ["Si", 4.16, -6.34, 16.35], ["Si", -4.12, -16.9, -1.14], ["Si", 0.0, -18.94, 4.74], ["Si", 6.28, -6.3, 8.1], ["Si", -0.05, -19.01, 2.38], ["Si", -2.09, -16.88, -2.4], ["Si", -4.22, -4.17, 15.26], ["Si", -2.16, -18.94, 5.86], ["Si", -8.44, -14.75, 4.71], ["Si", -2.07, -2.14, 8.2], ["Si", -8.33, -14.76, 2.34], ["Si", -0.05, -16.94, -1.15], ["Si", -6.23, -12.64, -2.32], ["Si", -6.24, -14.73, -5.87], ["Si", 4.23, -18.94, 2.3], ["Si", -6.32, -14.74, 5.85], ["Si", -6.31, -16.85, 11.73], ["Si", -0.08, -4.26, 15.23], ["Si", -6.38, -16.86, 9.37], ["Si", 2.13, -18.95, 5.83], ["La", -4.23, -16.85, 7.04], ["La", -2.09, -16.83, 3.56], ["La", -12.55, -12.66, 7.0], ["La", -10.45, -12.64, 3.49], ["La", 0.02, -16.84, 7.04], ["La", 2.13, -16.87, 3.51], ["La", -2.06, -14.78, 0.03], ["La", -8.41, -14.75, 10.58], ["La", -8.41, -12.66, 7.02], ["La", -6.26, -12.65, 3.51], ["La", 2.12, -14.75, 0.0], ["La", -4.21, -14.72, 10.53], ["La", -4.22, -12.62, 7.03], ["La", -2.09, -12.67, 3.54], ["La", -6.23, -10.53, 0.01], ["La", -4.15, -10.57, -3.49], ["La", -2.14, -14.67, 13.97], ["La", 0.01, -14.7, 10.51], ["La", 0.02, -12.6, 7.01], ["La", 2.08, -12.6, 3.52], ["La", -8.44, -8.38, 7.03], ["La", -6.25, -8.41, 3.5], ["La", -2.12, -10.52, 0.0], ["La", -8.46, -10.52, 10.52], ["La", 2.05, -10.53, -0.01], ["La", -4.26, -10.5, 10.49], ["La", -4.22, -8.42, 7.05], ["La", -2.15, -8.42, 3.48], ["La", 4.22, -12.59, 7.0], ["La", 6.25, -12.56, 3.51], ["La", -2.2, -10.5, 14.03], ["La", 0.06, -10.53, 10.46], ["La", 0.0, -8.41, 7.0], ["La", 2.07, -8.38, 3.47], ["La", -2.15, -6.26, 0.0], ["La", -8.42, -6.29, 10.52], ["La", 2.08, -10.52, 14.05], ["La", 4.21, -10.5, 10.53], ["La", -4.18, -4.21, 7.03], ["La", -2.12, -4.17, 3.52], ["La", -6.35, -6.29, 14.02], ["La", -4.22, -6.33, 10.51], ["La", 4.18, -8.33, 6.94], ["La", 6.24, -8.38, 3.48], ["La", -2.2, -6.33, 14.04], ["La", 0.05, -6.37, 10.51], ["La", 0.02, -4.25, 7.03], ["La", 2.07, -4.26, 3.5], ["La", 8.41, -8.38, 7.01], ["La", 2.07, -8.43, 17.52], ["La", 2.09, -6.34, 14.03], ["La", 4.17, -6.33, 10.56], ["La", -6.28, -2.09, 14.03], ["La", -4.17, -2.13, 10.51], ["La", -4.18, -0.02, 7.03], ["La", -8.35, -14.74, -3.47], ["La", 4.16, -4.27, 7.03], ["La", -2.14, -4.27, 17.55], ["La", -8.42, -16.85, 7.04], ["La", -6.27, -16.86, 3.55], ["La", -6.25, -14.77, 0.0], ["La", -4.14, -14.75, -3.48], ["La", 2.13, -18.96, 0.02], ["La", -4.21, -18.95, 10.5]]}, "notes_on_the_results": {"doubts": ["It rests on only 1 of the three cells."]}, "run_times": ["relaxations with the learned potential PET-MAD, and not DFT, 4 runs (180 to 192 atoms): 23 to 38 s each on 4 vCPUs (AMD EPYC, Intel Xeon).", "PBEsol relaxation, in VASP, 7 runs (180 to 192 atoms): 1,455 to 6,481 s each on 32 vCPUs (AMD EPYC, Intel Xeon).", "single point with optical matrix elements, in VASP, with no result as it passed its time limit, 6 runs: 36,004 s each on 32 vCPUs (AMD EPYC, Intel Xeon).", "r²SCAN single point with optical matrix elements, in VASP, 4 runs (180 to 192 atoms): 20,269 to 32,445 s each on 32 vCPUs (AMD EPYC, Intel Xeon).", "PBEsol single point with optical matrix elements, in VASP, 6 runs (180 to 192 atoms): 2,140 to 3,662 s each on 32 vCPUs (AMD EPYC, Intel Xeon).", "LDA single point with optical matrix elements, in VASP, 6 runs (180 to 192 atoms): 2,041 to 4,927 s each on 32 vCPUs (AMD EPYC, Intel Xeon)."]}